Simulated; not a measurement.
{"material": "amorphous SiO₂/largely crystalline HfO₂ with an oxide layer of 75% Gd and 25% Ra", "family": "dipole layers between amorphous silica and largely crystalline hafnia", "design": {"dopant": "Gd", "codopant": "Ra", "share": 25}, "added_cations_1e14_per_cm2": {"Gd": 5.44, "Ra": 1.81}, "method": "Learned potentials made this structure. NEP89 quenched the two films, and PET-MAD relaxed them, and then, with every mass set to 25 u, melted the middle of the stack at 5000 K, held it at 3200 K for 4.5 ps, cooled it to 1400 K in 9 ps and then to 100 K, and relaxed it. r²SCAN in VASP at 420 eV (PAW, Γ point, dipole correction) then relaxed it for up to 12 steps, towards 0.12 eV/Å. Atoms tagged 0 stayed where the potentials put them, and those tagged 2 moved as one body. A threshold shift is the vacuum step of a blank, which is the same stack with a layer of HfO₂, less this stack's. The learned potential is poor for open 4f shells, so it melted Y in place of Gd, and only the DFT relaxation tells the two apart. There Gd is trivalent, with its 4f electrons held in the core, so their levels are left out of the gap. Our DFT code has no PAW file of Eu, Gd or Yb with 4f in the core, so VASP calculated these cells. The undoped ones are our DFT code's.", "check_against_measurements": "This method missed its check: for six elements, differences between mean shifts were 0.32 V off, where 0.25 was allowed and predicting no change gives 0.44. That supports a large change's direction, and not its size. The other quantities are unchecked. Measured with Gd alone, in other stacks: about −0.35 V from a cap of unknown dose, though +0.11 V without the gate's silicon overlayer (Caraveo-Frescas et al., Applied Physics Letters, 2012). No measured shift was compared for Ra.", "limits": "There is no silicon channel, gate metal or fixed charge, and the layer was put at the interface by hand. The potentials have no explicit long-range electrostatics. PET-MAD's energies favour large dipoles more than r²SCAN's do, so it probably exaggerates differences between layers. The slab's free faces can set its gap. The melt's height is fixed by an assumed volume for each oxide, which the added thickness mostly repeats.", "note": "This is one small glass. Its step scatters from glass to glass by 0.6 to 1.2 V, depending on the layer, so only the mean of many is a prediction. A state's shares are of its weight inside VASP's PAW spheres, and another division would give other shares.", "zero_of_the_shifts": "The blank only adds HfO₂ to HfO₂, which should shift nothing, yet its vacuum step lies 0.26 ± 0.05 V from that of the stack with no layer, for an unknown cause. So the zero of these shifts is unsure by about that much, and those from the blank were mostly more negative than the measured ones.", "threshold_shift_of_all_cells_V": {"mean": -0.665, "standard_error": 0.073, "cells": 128, "mean_from_the_stack_with_no_layer": -0.4}, "r2SCAN": {"vacuum_step_hafnia_less_silica_eV": -0.283, "slab_gap_eV": 3.858, "highest_filled_state_shares": {"O": 0.93, "Si": 0.0, "Hf": 0.07, "Gd": 0.0, "Ra": 0.0}, "lowest_empty_state_shares": {"O": 0.23, "Si": 0.01, "Hf": 0.63, "Gd": 0.12, "Ra": 0.02}, "threshold_shift_V": -1.106, "largest_force_left_eV_per_angstrom": 0.096, "dopants": {"Gd": {"effective_coordination_number": 5.24, "oxygen_bond_angstrom": 2.283, "share_of_its_oxygens_on_Si": 0.44, "share_of_its_oxygens_on_Hf": 0.64}, "Ra": {"effective_coordination_number": 6.83, "oxygen_bond_angstrom": 2.819, "share_of_its_oxygens_on_Si": 0.31, "share_of_its_oxygens_on_Hf": 0.69}}, "Si_O_Si_bridges": 41, "oxygens_on_one_Si": 14, "O_O_bonds": 0}, "structure_from_the_learned_potentials": {"cell_angstrom": [10.5, 10.5, 29.0], "elements": "O O O Si O O Si Si O O O O O O Si O O Si Si O O O Si O O Si Si Si Si O O O Si Si O O O O O O O O O Si O Si O O O O O O Si Si Si O Si O Si O Si O O Si O Si Si O O O O O O O Hf O O O Hf O O O Hf O O O O Hf Hf Hf O Hf Hf Hf O Hf Hf O Hf O Hf Hf O O O Hf Hf O O O O O Hf O O O Hf O O O Hf Hf O Hf O Hf Hf O O O O O O O O O Hf O O O O O O O O O Gd Gd O Gd O Gd Ra O O O O O O Gd Gd O Ra", "tags": "0010101110110011100001100000111101010111100011001100110001111111000011002121222112111212221121211121112122122111121222122221211111122211222212121111111111111111111", "positions_angstrom": [[1.993, 1.491, 8.693], [4.124, 2.274, 7.296], [8.292, 0.67, 14.401], [9.264, 4.665, 5.772], [8.669, 9.156, 9.961], [5.684, 2.677, 5.264], [4.704, 9.901, 9.34], [9.208, 3.845, 12.867], [5.857, 2.613, 10.857], [8.797, 4.752, 7.326], [6.22, 9.308, 14.272], [0.536, 5.657, 9.414], [2.145, 7.383, 7.756], [10.11, 0.345, 8.448], [7.017, 5.772, 10.35], [7.479, 8.256, 12.04], [3.618, 3.373, 9.586], [0.971, 0.713, 7.685], [4.201, 2.12, 5.69], [4.209, 0.537, 5.328], [8.827, 8.846, 5.781], [3.439, 2.308, 11.922], [8.64, 10.488, 9.049], [0.707, 1.694, 6.402], [6.186, 9.282, 5.761], [2.077, 8.446, 6.523], [9.853, 7.606, 6.091], [4.667, 9.713, 6.149], [4.303, 2.261, 10.554], [5.363, 6.369, 14.657], [6.748, 4.65, 9.149], [6.691, 7.222, 9.698], [0.854, 7.152, 8.72], [7.219, 1.806, 11.319], [7.365, 2.613, 7.395], [6.309, 5.572, 11.778], [4.688, 10.034, 7.737], [3.607, 8.837, 9.856], [8.646, 5.868, 10.554], [1.084, 8.105, 10.028], [0.386, 0.301, 13.656], [10.065, 7.369, 7.717], [2.804, 2.816, 5.117], [7.881, 3.848, 8.313], [4.233, 0.823, 9.916], [9.807, 1.234, 14.463], [1.689, 9.894, 7.128], [1.978, 3.761, 7.394], [8.029, 2.958, 12.124], [3.056, 4.834, 15.92], [3.549, 8.567, 5.848], [7.71, 10.076, 7.784], [2.376, 8.686, 10.876], [9.846, 4.843, 10.199], [2.926, 2.761, 8.263], [8.186, 3.61, 5.098], [1.425, 3.113, 6.009], [6.104, 9.632, 10.08], [9.078, 8.213, 16.245], [5.865, 1.379, 15.025], [7.243, 8.534, 10.492], [6.632, 0.785, 12.454], [8.014, 1.156, 10.062], [6.753, 0.29, 14.012], [9.304, 6.249, 5.355], [7.235, 2.443, 5.773], [7.643, 9.903, 6.174], [7.726, 0.898, 5.482], [9.121, 3.584, 9.414], [10.289, 4.284, 11.695], [0.268, 4.088, 5.438], [0.856, 7.983, 5.54], [8.344, 4.807, 23.849], [2.68, 1.294, 17.077], [1.8, 3.054, 23.473], [9.445, 8.206, 14.626], [8.342, 1.308, 23.845], [0.328, 10.056, 22.088], [9.715, 8.305, 22.374], [3.232, 10.124, 19.016], [4.95, 3.178, 17.657], [0.326, 3.057, 22.086], [8.801, 5.22, 16.568], [1.947, 7.857, 14.729], [2.3, 3.367, 18.619], [3.051, 10.062, 21.89], [1.647, 7.95, 20.099], [1.801, 10.055, 23.475], [1.801, 6.554, 23.469], [7.051, 6.555, 23.477], [8.699, 9.625, 16.9], [4.688, 9.113, 18.247], [4.467, 8.307, 22.372], [1.454, 9.946, 20.068], [3.095, 8.307, 23.841], [7.0, 0.456, 20.142], [0.028, 6.692, 19.338], [4.496, 8.146, 20.211], [7.048, 3.054, 23.474], [2.65, 2.058, 14.641], [3.583, 1.775, 18.839], [0.685, 2.98, 19.804], [0.652, 1.306, 23.901], [10.201, 7.397, 17.144], [3.095, 4.804, 23.84], [9.714, 1.305, 22.374], [3.901, 0.582, 15.714], [5.904, 8.309, 23.902], [5.577, 3.054, 22.084], [7.652, 1.422, 18.436], [9.805, 1.208, 20.175], [10.495, 4.851, 20.294], [2.274, 1.03, 12.966], [3.053, 6.557, 21.886], [10.311, 2.7, 18.051], [5.579, 6.557, 22.087], [4.462, 1.304, 22.374], [0.654, 4.808, 23.899], [8.883, 5.59, 18.442], [8.302, 10.056, 21.89], [7.05, 10.055, 23.474], [9.713, 4.806, 22.374], [8.345, 8.305, 23.847], [6.447, 2.161, 16.996], [0.654, 8.303, 23.9], [3.284, 6.573, 19.756], [9.652, 0.735, 17.9], [9.51, 8.138, 20.244], [4.487, 7.013, 17.942], [2.013, 1.435, 20.174], [6.553, 9.415, 19.126], [8.301, 6.555, 21.891], [0.329, 6.555, 22.08], [5.903, 4.805, 23.898], [5.222, 1.307, 20.18], [4.439, 5.073, 20.237], [4.466, 4.805, 22.37], [5.901, 1.305, 23.9], [3.048, 3.051, 21.886], [3.094, 1.307, 23.849], [3.516, 10.29, 13.79], [8.299, 3.059, 21.89], [1.795, 6.108, 18.427], [5.581, 10.056, 22.081], [1.787, 10.049, 11.58], [7.872, 7.01, 16.135], [7.398, 7.036, 13.748], [1.514, 3.086, 16.467], [3.98, 9.144, 16.239], [0.656, 8.574, 13.274], [7.172, 3.991, 16.373], [4.944, 5.284, 16.685], [5.034, 4.049, 13.332], [0.565, 10.032, 18.347], [8.576, 5.039, 13.763], [0.136, 4.822, 15.989], [10.25, 1.371, 15.993], [2.679, 7.781, 12.186], [9.981, 2.718, 13.786], [4.066, 8.156, 14.148], [1.582, 6.446, 16.302], [5.152, 0.602, 17.449], [6.996, 6.823, 19.742]]}, "structure_after_r2SCAN": {"cell_angstrom": [10.5, 10.5, 29.0], "elements": "O O O Si O O Si Si O O O O O O Si O O Si Si O O O Si O O Si Si Si Si O O O Si Si O O O O O O O O O Si O Si O O O O O O Si Si Si O Si O Si O Si O O Si O Si Si O O O O O O O Hf O O O Hf O O O Hf O O O O Hf Hf Hf O Hf Hf Hf O Hf Hf O Hf O Hf Hf O O O Hf Hf O O O O O Hf O O O Hf O O O Hf Hf O Hf O Hf Hf O O O O O O O O O Hf O O O O O O O O O Gd Gd O Gd O Gd Ra O O O O O O Gd Gd O Ra", "tags": "0010101110110011100001100000111101010111100011001100110001111111000011002121222112111212221121211121112122122111121222122221211111122211222212121111111111111111111", "positions_angstrom": [[1.993, 1.491, 8.693], [4.124, 2.274, 7.296], [8.492, 0.407, 14.161], [9.264, 4.665, 5.772], [8.704, 9.09, 9.901], [5.684, 2.677, 5.264], [4.745, 9.869, 9.33], [9.301, 3.69, 12.844], [5.917, 2.555, 10.813], [8.797, 4.752, 7.326], [6.363, 9.126, 14.201], [0.553, 5.65, 9.401], [2.145, 7.383, 7.756], [10.11, 0.345, 8.448], [7.046, 5.743, 10.37], [7.557, 8.199, 11.998], [3.656, 3.343, 9.573], [0.971, 0.713, 7.685], [4.201, 2.12, 5.69], [4.209, 0.537, 5.328], [8.827, 8.846, 5.781], [3.528, 2.276, 11.916], [8.658, 10.452, 9.043], [0.707, 1.694, 6.402], [6.186, 9.282, 5.761], [2.077, 8.446, 6.523], [9.853, 7.606, 6.091], [4.667, 9.713, 6.149], [4.351, 2.229, 10.535], [5.538, 6.179, 14.63], [6.761, 4.636, 9.159], [6.693, 7.178, 9.696], [0.854, 7.152, 8.72], [7.252, 1.733, 11.301], [7.365, 2.613, 7.395], [6.402, 5.516, 11.815], [4.688, 10.034, 7.737], [3.682, 8.744, 9.759], [8.685, 5.846, 10.534], [1.102, 8.107, 10.004], [0.611, 0.146, 13.604], [10.065, 7.369, 7.717], [2.804, 2.816, 5.117], [7.881, 3.848, 8.313], [4.253, 0.778, 9.914], [9.964, 1.042, 14.351], [1.689, 9.894, 7.128], [1.978, 3.761, 7.394], [8.066, 2.871, 12.121], [3.302, 4.586, 15.797], [3.549, 8.567, 5.848], [7.71, 10.076, 7.784], [2.466, 8.612, 10.795], [9.874, 4.809, 10.179], [2.926, 2.761, 8.263], [8.186, 3.61, 5.098], [1.425, 3.113, 6.009], [6.153, 9.601, 10.05], [9.266, 7.993, 16.182], [6.087, 1.176, 14.954], [7.282, 8.488, 10.469], [6.665, 0.679, 12.394], [8.068, 1.114, 10.048], [6.911, 0.097, 13.914], [9.304, 6.249, 5.355], [7.235, 2.443, 5.773], [7.643, 9.903, 6.174], [7.726, 0.898, 5.482], [9.136, 3.562, 9.386], [10.32, 4.223, 11.654], [0.268, 4.088, 5.438], [0.856, 7.983, 5.54], [8.585, 4.532, 23.656], [2.906, 1.028, 16.968], [2.04, 2.779, 23.28], [9.586, 7.984, 14.55], [8.582, 1.033, 23.652], [0.569, 9.78, 21.894], [9.955, 8.029, 22.181], [3.428, 9.845, 18.866], [5.164, 2.861, 17.572], [0.567, 2.781, 21.893], [8.995, 4.944, 16.353], [2.073, 7.703, 14.585], [2.544, 3.104, 18.525], [3.292, 9.787, 21.697], [1.872, 7.692, 19.901], [2.041, 9.78, 23.282], [2.041, 6.279, 23.276], [7.292, 6.28, 23.284], [8.886, 9.432, 16.781], [4.873, 8.836, 18.115], [4.707, 8.032, 22.178], [1.638, 9.674, 19.879], [3.335, 8.032, 23.648], [7.169, 0.072, 20.016], [0.207, 6.415, 19.177], [4.703, 7.869, 20.044], [7.288, 2.779, 23.28], [2.908, 1.853, 14.582], [3.779, 1.476, 18.725], [0.931, 2.716, 19.676], [0.892, 1.031, 23.708], [10.446, 7.244, 17.053], [3.335, 4.529, 23.646], [9.955, 1.03, 22.181], [4.118, 0.321, 15.615], [6.144, 8.034, 23.708], [5.817, 2.779, 21.89], [7.846, 1.113, 18.375], [10.082, 0.928, 20.021], [10.668, 4.564, 20.136], [2.474, 0.886, 12.922], [3.294, 6.282, 21.692], [10.547, 2.456, 17.946], [5.82, 6.282, 21.894], [4.702, 1.029, 22.18], [0.894, 4.533, 23.706], [9.143, 5.325, 18.215], [8.543, 9.78, 21.697], [7.29, 9.78, 23.28], [9.953, 4.53, 22.181], [8.585, 8.03, 23.654], [6.663, 1.861, 16.937], [0.894, 8.027, 23.707], [3.463, 6.31, 19.596], [9.851, 0.516, 17.806], [9.775, 7.909, 20.083], [4.536, 6.788, 17.773], [2.233, 1.14, 20.033], [6.75, 9.068, 18.973], [8.542, 6.28, 21.698], [0.57, 6.28, 21.886], [6.143, 4.53, 23.705], [5.418, 0.992, 20.027], [4.682, 4.832, 20.033], [4.706, 4.53, 22.176], [6.141, 1.03, 23.707], [3.288, 2.776, 21.693], [3.334, 1.032, 23.656], [3.733, 10.119, 13.656], [8.539, 2.784, 21.696], [1.95, 5.774, 18.324], [5.821, 9.781, 21.888], [1.965, 9.993, 11.491], [8.07, 6.779, 16.101], [7.495, 6.879, 13.706], [1.744, 2.872, 16.369], [4.114, 8.895, 16.107], [0.741, 8.414, 13.158], [7.386, 3.676, 16.284], [5.168, 5.032, 16.652], [5.252, 3.762, 13.44], [0.792, 9.827, 18.149], [8.704, 4.836, 13.822], [0.358, 4.638, 15.83], [10.335, 1.21, 15.888], [2.771, 7.639, 12.041], [10.116, 2.519, 13.647], [4.197, 7.934, 13.994], [1.825, 6.258, 16.192], [5.376, 0.29, 17.312], [7.109, 6.348, 19.543]]}, "run_times": ["melt and quench of 2 cells with the learned potential PET-MAD, 64 runs (163 atoms): 2,218 to 5,334 s each on 4 vCPUs (AMD EPYC, Intel Xeon).", "r²SCAN relaxation in VASP, 128 runs (163 atoms): 1,166 to 4,806 s each on 16 vCPUs (AMD EPYC, Intel Xeon).", "HSE06 single point in VASP, 4 runs (163 atoms): 1,309 to 2,585 s each on 16 vCPUs (AMD EPYC, Intel Xeon)."]}